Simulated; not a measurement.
{"formula": "CsNiFe2Cl8", "space_group": "C2/m", "property": "relaxed structure and formation energy", "method": {"name": "r²SCAN+U+rVV10 (U = 2.4 eV on Ni and 2.5 eV on Fe)", "program": "dft", "known_error": "On oxides and halides with a U in our tests, it missed measured formation enthalpies by 0.03 eV per atom and volumes by 2% on average. Its competing phases and elements may have used any of our builds. Put on one zero, their energies agreed within 0.13 meV per atom in nine of ten, but about one magnetic run in fifty ended in another state."}, "notes": ["A learned potential took the relaxation's first steps, and DFT finished it. No distortion of lower symmetry was looked for, except any that an order of spins or orbitals brings, so the crystal may be unstable against one.", "The hull is built from a list of measured and predicted phases of these elements, in the same method. Most of those were relaxed by a learned potential and then loosely by DFT, which in a few left the potential's cell as it was.", "The energies of the metals with a U, and of O₂, F₂ and Cl₂, each have a shift that is fitted to measured formation enthalpies.", "The states at the Fermi level are averaged over about 0.1 eV.", "A label such as Cl1 counts that element's sites, in the structure's order.", "The formation energy is relative to bcc Cs, Ni's fitted energy, Fe's fitted energy and Cl₂'s fitted energy.", "Our list of phases has no other structure of this formula, so none was compared.", "r²SCAN+U+rVV10 can choose the wrong magnetic order, or give one to a crystal that really has none."], "caution": "Some of these results are doubtful; see the notes after them.", "values": {"formation_energy_eV_per_atom": -1.241, "energy_above_hull_meV_per_atom": 99, "band_gap_eV": 0.0, "states_at_fermi_level_per_eV_per_atom": 0.66, "unenhanced_sommerfeld_coefficient_mJ_per_K2_per_mol_of_atoms": 1.56, "density_g_per_cm3": 3.02, "volume_Å3_per_atom": 26.85, "magnetic_order": "ferrimagnetic", "kind_of_order_is_decided_in_this_method": false, "net_moment_μB_per_formula_unit": 7.0, "dimensions_of_bonding": 3, "is_polar": false, "nearest_neighbours_Å": {"Fe–Cl": 2.22, "Ni–Cl": 2.38, "Cs–Cl": 3.46}, "neighbours": {"Cs": "10 Cl (4 at 3.46, 2 at 3.61 and 4 at 3.89 Å)", "Ni": "6 Cl (2 at 2.38 and 4 at 2.42 Å) [NiCl₆ octahedron]", "Fe": "4 Cl (1 at 2.22, 1 at 2.26 and 2 at 2.29 Å) [FeCl₄ tetrahedron, angles 100 to 116°]", "Cl1": "1 Fe at 2.26 Å and 1 Ni at 2.38 Å (Fe–Cl–Ni 122°)", "Cl2": "1 Fe at 2.22 Å and 3 Cs (1 at 3.61 and 2 at 3.89 Å)", "Cl3": "1 Fe at 2.29 Å, 1 Ni at 2.42 Å (Fe–Cl–Ni 123°) and 1 Cs at 3.46 Å"}, "lowest_mixture_of_other_formulas": [{"formula": "Cs3Fe2Cl9", "space_group": "P6_3/mmc", "share_of_atoms": 0.389, "formation_energy_eV_per_atom": -1.696, "structure_is_from": "the Materials Project"}, {"formula": "FeCl2", "space_group": "C2/m", "share_of_atoms": 0.25, "formation_energy_eV_per_atom": -1.217, "structure_is_from": "the Materials Project"}, {"formula": "NiCl2", "space_group": "R-3m", "share_of_atoms": 0.25, "formation_energy_eV_per_atom": -1.039, "structure_is_from": "the Materials Project"}, {"formula": "FeCl3", "space_group": "R-3", "share_of_atoms": 0.111, "formation_energy_eV_per_atom": -1.054, "structure_is_from": "the Materials Project"}], "energy_above_that_mixture_meV_per_atom": 99}, "structure": {"cell": {"a": 10.187, "b": 6.896, "c": 9.365, "beta": 101.57}, "sites": [["Cs", "2a", 0, 0, 0], ["Ni", "2c", 0, 0, 0.5], ["Fe", "4i", 0.3949, 0, 0.6955], ["Cl", "4i", 0.2322, 0, 0.4916], ["Cl", "4i", 0.327, 0, 0.9067], ["Cl", "8j", 0.0374, 0.2454, 0.6882]], "relaxed_in": "r²SCAN+U+rVV10 (U = 2.4 eV on Ni and 2.5 eV on Fe)", "before_relaxation": {"source": "a calculated one from the Alexandria database", "space_group": "C2/m", "cell": {"a": 10.342, "b": 7.043, "c": 9.881, "beta": 98.73}, "sites": [["Cs", "2a", 0, 0, 0], ["Ni", "2c", 0, 0, 0.5], ["Fe", "4i", 0.3878, 0, 0.6926], ["Cl", "4i", 0.2323, 0, 0.5093], ["Cl", "4i", 0.3226, 0, 0.896], ["Cl", "8j", 0.0177, 0.2437, 0.682]]}}, "notes_on_the_results": {"notes": ["Through its 6 Cl, Ni shares corners with 6 Fe. Through its 4 Cl, Fe shares corners with 3 Ni. That count leaves out Cs.", "The magnetic order is undecided, since the lowest states are too close to rank with confidence.", "Occupations of the d shells' natural orbitals, out of 1 for each spin, with U = 2.5 eV on Fe and 2.4 eV on Ni: Ni, majority 1.00 × 3, 0.99 × 2 and minority 1.00 × 3, 0.18, 0.17; Fe, majority 1.00 × 4, 0.99 and minority 0.62, 0.16, 0.15, 0.12, 0.07.", "The electrons with a U may settle in several states, and this is the lowest that a search found in this cell.", "Its Fermi level lies about 0.1 eV above a gap of about 1.2 eV, with 1 electron between them for every 12 atoms, and about 0.1 eV below a gap of about 1.5 eV, with 1 hole between them for every 12 atoms.", "The crystal comes out as a metal with its U, which suits insulators: a U favours moments, and an order of charges or orbitals that would open a gap can be missed."]}, "run_times": {"relaxation_and_ground_state": ["The learned potential PET-OMat, first guess at the structure, which DFT may not use (12 atoms): 15 s on 4 vCPUs (Intel Xeon).", "r²SCAN+U+rVV10 single point, 6 runs (12 atoms): from 12 s (18 k-points, spin-polarised, light settings) to 34 s (30 k-points, spin-polarised) on 4 vCPUs (Intel Xeon), summing to 2.3 min.", "r²SCAN+U+rVV10 single point, 24 runs (spin-polarised): from 9 s (12 atoms, 96 k-points, light settings) to 54 s (24 atoms, 144 k-points) on 16 vCPUs (Intel Xeon), summing to 9.4 min.", "r²SCAN+U+rVV10 search for the lowest filling of the orbitals, 2 runs (12 atoms, 9 k-points, spin-polarised, light settings): 41 to 90 s each on 4 vCPUs (Intel Xeon).", "r²SCAN+U+rVV10 relaxation, 6 runs (spin-polarised): from 19 s (12 atoms, 120 k-points, 2 steps) to 39 s (12 atoms, 120 k-points, 4 steps) on 16 vCPUs, summing to 2.9 min.", "r²SCAN+U+rVV10 single point, 3 runs (spin-polarised, light settings): from 3.0 min (12 atoms, 96 k-points) to 6.2 min (24 atoms, 48 k-points) on 16 vCPUs, summing to 12 min.", "r²SCAN+U+rVV10 single point with band energies, 2 runs (12 atoms, 288 k-points, spin-polarised): 29 s (bands at 20 k-points) and 76 s (bands at 232 k-points) on 16 vCPUs (Intel Xeon).", "Together these used 7.3 vCPU-hours."]}}